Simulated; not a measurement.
{"formula": "NiIn2", "space_group": "Fm-3m", "property": "optical response and colour of a metal", "method": {"name": "r²SCAN", "program": "dft", "known_error": "In our tests on 21 metals, its reflectance near 633 nm missed the measured one by 4 percentage points in the median, but by 19 to 28 in copper, TiN and AuAl₂, and in an earlier test by 38 in VN."}, "notes": ["The spectrum is that of independent particles, without local fields or spin–orbit coupling. The free electrons' damping isn't calculated, but taken as 0.1 eV. The transitions between bands are smeared by 0.1 eV, and their lifetimes, which would smooth peaks and dips, are left out.", "A reflectance is a flat surface's at normal incidence, and the colour is that of its mirror reflection in daylight. They and ε are means over polarisations. The film is free-standing and has that mean ε, and the sunlight is AM1.5G. The sphere is far smaller than the wavelength, and a value for a range is a mean over photon energy. The dip is the lowest clear local minimum from 390 to 750 nm, and its place is only rough.", "The lowest plasmon is taken as the first energy at which ε₁ rises through zero with an ε₂ under 2, or under 5 if that zero is sharp. The strongest peak of energy loss can lie far higher. Over 8 eV ε₁ often grazes zero, so the plasmon can be many eV wide, and another zero could have counted. Its energy hasn't been tested against measurement."], "structure": {"cell": {"a": 6.165}, "sites": [["Ni", "4a", 0, 0, 0], ["In", "8c", 0.25, 0.25, 0.25]], "relaxed_in": "r²SCAN", "starting_structure": "a calculated one from the Alexandria database"}, "values": {"unscreened_plasma_energy_of_free_electrons_eV": 7.76, "lowest_plasmon_eV": 12.44, "interband_onset_eV": null, "reflectance_percent": {"450 nm": 68, "550 nm": 49, "633 nm": 48, "650 nm": 50}, "permittivity_at_633_nm": {"ε1": -1.2, "ε2": 12}, "dip_in_reflectance": {"wavelength_nm": 590, "reflectance_percent": 45}, "interband_ε2": {"0.5 eV": 21, "0.75 eV": 28, "1 eV": 9.6, "1.25 eV": 5.8, "1.5 eV": 7.8, "2 eV": 12, "3 eV": 12, "5 eV": 5.9}, "plasmonic_quality_−ε1/ε2_at_633_nm": 0.1, "colour_CIELAB": {"L*": 76, "a*": 1, "b*": -15, "C*": 15}, "sunlight_absorbed_by_an_opaque_piece_percent": 30, "daylight_through_a_10_nm_film_percent": 25, "absorption_of_a_small_sphere_in_water_um2_per_um3": {"400 to 700 nm": 14, "700 to 1350 nm": 5.8}, "mean_interband_ε2_from_800_to_2500_nm": 14}, "ground_state": {"method": "r²SCAN", "program": "dft", "energy_above_hull_meV_per_atom": 11, "magnetic_order": "none"}, "notes_on_the_results": {"notes": ["The mean ε₁ first rises through zero at 2.01 eV, but with an ε₂ of 13 that is too damped to count as a plasmon. The lowest zero that is sharp, or has little loss, is the plasmon at 12.44 eV.", "Up to 8 eV, the mean ε₂ of the transitions between bands has local peaks of 28 at 0.7 eV and 26 at 2.5 eV. It is already over 1 at 0.3 eV, the lowest energy that is looked at, so no onset is given. A clear window, in which it stays under 1 just above the plasmon, is looked for only where the plasmon lies under 5 eV.", "Between 0.5 and 5 eV, a small sphere of it in water absorbs with its most prominent peak at 1.87 eV, where its cross-section for each volume is 17 μm² per μm³ and ε is −3.1 + 12i. By 5 eV that cross-section has risen further, to 91. The sphere's plasmon needs ε₁ near −3.5 and a small ε₂."]}, "run_times": {"this_property": ["r²SCAN single point with independent-particle optics (3 atoms, 1,024 k-points, 23 empty bands): 25 s on 4 vCPUs (AMD EPYC)."]}}